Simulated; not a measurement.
{"formula": "ZnC4N2S4O8F12", "space_group": "P2_1/c", "property": "lattice thermal conductivity", "of": {"temperature_K": 300}, "method": {"name": "the phonons' Boltzmann equation with three-phonon, four-phonon and isotope scattering, and wave-like tunnelling between branches, on forces from r²SCAN+rVV10", "program": "The DFT code, phono3py 4.13 and FourPhonon 1.3, with our own scripts for the force constants", "known_error": "In our tests near 300 K, some in PBEsol, crystals that were too anharmonic for this method or had imaginary modes came out at 0.3 to 4 times the measured value."}, "notes": ["An element's sites are numbered in the order in which the structure lists them.", "Wavevectors q are in the reciprocal axes of the conventional cell.", "The remaining notes are on the crystal's structure and ground state.", "The gap in r²SCAN+rVV10 is typically 20 to 30% too narrow, by our tests."], "caution": "Some of these results are doubtful; see the notes after them.", "values": {"conductivity_W_per_m_K": null}, "structure": {"cell": {"a": 11.306, "b": 5.009, "c": 15.969, "beta": 122.28}, "sites": [["Zn", "2a", 0, 0, 0], ["C", "4e", 0.1792, 0.0479, 0.7772], ["C", "4e", 0.3976, 0.0951, 0.5561], ["N", "4e", 0.2795, 0.0868, 0.6619], ["S", "4e", 0.14, 0.4973, 0.1494], ["S", "4e", 0.3096, 0.1989, 0.1033], ["O", "4e", 0.0182, 0.1706, 0.5862], ["O", "4e", 0.1128, 0.7176, 0.6326], ["O", "4e", 0.1817, 0.11, 0.0121], ["O", "4e", 0.4078, 0.0014, 0.1656], ["F", "4e", 0.0693, -0.0273, 0.7805], ["F", "4e", 0.2065, 0.1966, 0.3017], ["F", "4e", 0.2888, 0.6, 0.3386], ["F", "4e", 0.312, 0.595, 0.9967], ["F", "4e", 0.4306, 0.2438, 0.005], ["F", "4e", 0.5126, 0.511, 0.1306]], "relaxed_in": "r²SCAN+rVV10", "starting_structure": "a measured one from the Crystallography Open Database"}, "ground_state": {"method": "r²SCAN+rVV10", "program": "dft", "energy_above_hull_meV_per_atom": 233, "magnetic_order": "none"}, "notes_on_the_results": {"notes": ["The conductivity isn't settled, since the calculation gives its phonons a mean width of 25.2% of their frequencies, counting none as over 100%, which is too wide for the method, whose limit is 8%. That width may be the method's error, since the crystal has stiff bonds, with phonons up to 1379 cm⁻¹, and where such bonds swing, as in a molecular ion, this method can overstate four-phonon scattering. Without four-phonon scattering, whose calculated rates are unsure once they are so high, the mean width would be 4.5%. The fitted force constants give no imaginary phonon.", "Much of the heat would pass by tunnelling between modes, which this method overestimates in a crystal of weakly bound layers, chains or molecules. The solution itself came to 0.69 W/(m K), as a mean over directions. That and the figures below may be far off, and count as no values. In our tests, crystals that were too anharmonic mostly came out at 0.4 to 0.9 times their measured conductivities, but CuI at 4 times. The force constants were fitted to the forces in 70 randomly displaced supercells, with Born charges found by perturbation theory with r²SCAN.", "By direction, the solution came to 0.70 W/(m K) along a, 0.76 along b and 0.55 along c, and its principal values are 0.55, 0.75 and 0.76. The lowest lies 2° from c. The lowest isn't settled, since much of it is tunnelling between modes, which this method overestimates across weakly bound layers or chains. The middle principal value, 0.75, may be too high, since 94% of it is tunnelling between modes, which this method overestimates across weakly bound chains or molecules.", "The heat capacity is 2.10 MJ/(m³ K). In displacements as large as classical thermal motion's, the cubic forces are 13% of the harmonic ones. The strongest bonds set that figure, which says little of a loosely held atom. Over all the modes, most of which carry little heat, the phonons' widths are on average 25.2% of their frequencies, and would be 4.5% without four-phonon scattering. Four-phonon collisions make 44% of the scattering of those that carry the heat.", "Half of the heat is carried by phonons below 35 cm⁻¹, and nine tenths below 593, in a spectrum that reaches 1379 and whose widest gap runs from 806 to 1021. Half is carried by free paths of over 1.1 nm, in modes that hold 0.74% of the heat capacity. Half is carried by phonons that are faster than 1.4 km/s, and half by those that live longer than 0.77 ps. These medians follow whichever modes still carry the heat, so more scattering can raise them.", "By frequency, in steps of 100 cm⁻¹ from zero, the shares of the heat are 68, 6, 5, 5, 1, 8 and 3%, with 4% above 700. By branch, counted from the lowest at each wavevector, the first 6 carry 15, 22, 9, 2, 6 and 1%, and the other 180 together 45%.", "These are the 8 modes with the largest shares of the heat on this mesh of 63 wavevectors, each with its number of equivalent wavevectors, its frequency, speed and lifetime, and their joint share: branch 2 at q = (0, 0, 1/3), ×2, 14 cm⁻¹, 1.6 km/s, 5.7 ps, 6.4%; branch 2 at q = (0, 1/7, 0), ×2, 20 cm⁻¹, 1.9 km/s, 3.2 ps, 5.6%; branch 1 at q = (0, 0, 1/3), ×2, 13 cm⁻¹, 1.8 km/s, 3.6 ps, 4.8%; branch 2 at q = (1/3, 1/7, −1/3), ×4, 26 cm⁻¹, 1.8 km/s, 1.8 ps, 4.7%; branch 7 at q = (0, 1/7, 1/3), ×4, 40 cm⁻¹, 2.1 km/s, 1.4 ps, 4.7%; branch 1 at q = (0, 1/7, 0), ×2, 14 cm⁻¹, 1.5 km/s, 3.9 ps, 4.4%; branch 1 at q = (0, 1/7, 1/3), ×4, 20 cm⁻¹, 1.4 km/s, 1.7 ps, 2.8%; branch 3 at q = (1/3, 1/7, 0), ×4, 31 cm⁻¹, 1.4 km/s, 1.4 ps, 2.4%. The modes nearest Γ also stand for the longer waves that the mesh misses, so their shares, and those of the lowest frequencies, depend on the mesh. The four-phonon rates are sampled at random, so the lifetime and share of a mode that is scattered mostly that way can be far off.", "It would be 16% higher without four-phonon scattering, the same with one isotope of each element, and the same by relaxation times. Tunnelling between modes gives 90% of it, or 0.62 W/(m K), which is left out of the shares of the heat above. In grains of 100 nm, whose walls scatter every phonon, it is 0.69 W/(m K), or 100% as much. That includes 0.62 W/(m K) of tunnelling, which was calculated again with the walls' scattering added to the modes' widths. Of the heat in those grains, tunnelling aside, half is carried below 37 cm⁻¹ and nine tenths below 593, and the lowest three branches carry 45%. Tunnelling isn't calculated again for the mean values without four-phonon scattering and with one isotope of each element, but is held at 0.62 W/(m K).", "By the fitted force constants, the lowest optical mode at Γ is 27 cm⁻¹, with 33% of its kinetic energy on F, 24% on O, 19% on Zn and 17% on S; and the lowest mode of the waves that double the cell, at q = (1/2, 0, 0), is 13 cm⁻¹, moving the atoms mostly along b, with 26% of its kinetic energy on O, 25% on S (13% on S1 and 12% on S2), 22% on F and 13% on Zn. Under 40 cm⁻¹ the fit can be off by tens of cm⁻¹, and can hide a weak instability. A mode can be low because its atoms are heavy, so these shares needn't show which atom is held most loosely.", "At 300 K its phonons are strongly damped. Heat then also shifts their frequencies, which is left out, and can change the value by a third or more. The widths and the four-phonon share may be too high, and the conductivity too low, since the crystal has stiff bonds, with phonons up to 1379 cm⁻¹, and where such bonds swing, as in a molecular ion, this method can overstate four-phonon scattering.", "In its harmonic spectrum, by frozen waves, a mode at Γ or on the zone's boundary is too soft, beside the calculation's noise, to be sure of its frequency or that it's real.", "The remaining notes are on the crystal's structure and ground state.", "The crystal's relaxation moved far from the starting structure.", "Its volume ends 8% smaller than in the measured structure from which it began. The calculation leaves out thermal and zero-point expansion."]}, "run_times": {"this_property": ["Drawing of randomly displaced supercells: 9 s on 4 vCPUs (AMD EPYC).", "r²SCAN+rVV10 single point, 74 runs: from 8 s (186 atoms, 1 k-point) to 88 s (248 atoms, 3 k-points) on 16 vCPUs, summing to 37 min.", "r²SCAN DFPT permittivity and Born charges with their ground state (62 atoms, 16 k-points, further k-points of its own for the field's response): 27 s on 16 vCPUs (AMD EPYC).", "phono3py and FourPhonon, phonon Boltzmann transport with three-phonon scattering and randomly sampled four-phonon processes, after a fit of force constants to given forces (62 atoms, 63 three-phonon q-points): 29 min on 32 vCPUs (AMD EPYC).", "Together these used 26 vCPU-hours."]}}